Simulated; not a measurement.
{"property": "binding of a point defect to a dislocation", "host": "Si", "host_structure": "diamond-cubic", "dislocation": "90° Shockley partial", "burgers_vector": "1/6⟨112⟩, 2.22 Å long", "line": "⟨110⟩", "glide_plane": "{111}", "form": "glide set, with the double-period reconstruction", "defect": "Pt in place of Si", "series": ["Substitutes for Si, and its vacancy, at the 90° Shockley partial (double period) in Si, by defect", "Pt in place of Si at the dislocations of Si, by dislocation", "Substitutional Pt at the 90° Shockley partial (double period) in diamond-cubic elements, by host"], "definition": "The defect's energy in the perfect crystal less that at its best place found at the core, each over the same cell without it, so that a positive value means attraction. The defect is defined by the atoms added and removed, and may take any shape. The main value has the Fermi level at the middle of each method's own gap, and on each side the charge that HSE06 makes stable there, among those found. The cores' own bands keep their filling.", "cell": "A periodic cell of 576 atoms, 15.4 Å long along the line, has two straight dislocations of opposite sign, joined by a ribbon of intrinsic stacking fault. Each lies 19 Å from the nearest other, and the cell was strained to cancel its mean stress, except along the line. One dislocation takes the defect.", "method": "Plane-wave PAW DFT in our DFT code, at 0 K, with no vibrations or spin–orbit coupling. Every run has a cutoff of 330 eV (the middle of its fade, and below the program's default for many elements) and Gaussian smearing of 0.01 eV. r²SCAN relaxed the structures, at its own lattice. The values in HSE06 and a dielectric-dependent r²SCAN hybrid (8.5% exact exchange, which is 1/ε∞ in r²SCAN) are single points on those. Each supercell's energy follows our DFT code's search for lower electronic states, magnetic ones included. The reference is a perfect supercell of 576 atoms with the same length along the line. Forces are under 0.02 eV/Å, at the k-point (¼, ¼, ¼). Charged cells have Kumagai and Oba's correction, with r²SCAN's static permittivity (a mean of 11.7), and the two cells are aligned by the potential at the atoms farthest from the cores. A charge counts only where our own test finds its carriers bound to the defect, and not spread through the cell or along a core. A carrier that only a hybrid's own relaxation would trap is missed.", "search": "At the core the learned potential PET-MAD made 79 relaxations, from unlike sites and from random leaps. At each charge of the main search another learned potential relaxed 59 starts. DFT relaxed 20 structures: the lowest of those and some sites picked for their strain or bonding, and at other charges its own lowest and some with a bond opened, and some for their likeness to the crystal's best. The perfect crystal was searched likewise, with 5 in DFT.", "known_errors": "This kind of calculation missed its small check against measurements. In Si, r²SCAN binds neutral O 44% and neutral B 90% more strongly than measured, and neutral Au 53% more weakly, though measurements average over sites. A weaker check of sites, mostly against images of nitride alloys, passed with 9 of 10: in eight cases in GaN, AlN and diamond (four from one experiment) r²SCAN puts the solute on the observed side of the core, as its size alone would, and in GaN it picks the dislocation that gathers more Al, but not the one that gathers more Mg. Binding energies in other hosts, and the charge levels, are unchecked. In 15 repeats, a cell with 1.8 times the atoms changed r²SCAN's binding by 0.025 eV (3%) on average, and by up to 0.08 eV (20%) for a charged dopant in GaAs. In 5, a longer line changed it by 0.016 eV (1%) on average. In 29 random cases, two searches from different seeds, one twice as wide and neither with exchanges of atoms, gave main values within 0.05 eV in 25. For a vacancy and an interstitial in SiC they differed by 0.6 and 0.7 eV (19 and 66%). In 6 cases the energy at some charge differed by over 0.1 eV, so the other charges and the levels are less sure. On 67 bindings in 14 semiconductors, r²SCAN in VASP differed by 0.024 eV (2%) on average, and at most by 0.18 eV (43%), for Cu in InP. That leaves out five in which VASP ended in another spin state, and those in which it gave no value. In 58 tests of r²SCAN, PBEsol and RPBE on small cells, these settings gave forces within 0.5% of those at 600 eV with the default cores.", "charge": {"at_the_core": 0, "in_the_perfect_crystal": 0}, "binding_energy_eV": {"r²SCAN": 1.09, "HSE06": 1.2, "dielectric-dependent r²SCAN hybrid": 1.15}, "agreement": "All find attraction. They span 0.11 eV, or 10% of their mean size.", "by_charge": {"+2": {"r²SCAN at the core": "leaves holes in a band", "r²SCAN in the perfect crystal": "4 Si at 2.36 Å, 0.0 μB"}, "+1": {"r²SCAN at the core": "4 Si at 2.33–2.35 Å, 1.0 μB, but not stable while the clean core is neutral, so the core itself may hold these carriers", "r²SCAN in the perfect crystal": "4 Si at 2.35–2.36 Å, 1.0 μB"}, "0": {"r²SCAN at the core": "4 Si at 2.32–2.41 Å, 0.0 μB", "r²SCAN in the perfect crystal": "4 Si at 2.33–2.34 Å, 0.0 μB", "binding_eV": {"r²SCAN": 1.09, "HSE06": 1.2}}, "−1": {"r²SCAN at the core": "4 Si at 2.29–2.38 Å, 1.0 μB", "r²SCAN in the perfect crystal": "4 Si at 2.32–2.33 Å, 1.0 μB", "binding_eV": {"r²SCAN": 1.16, "HSE06": 1.25}}, "−2": {"r²SCAN at the core": "4 Si at 2.29–2.35 Å, 0.0 μB", "r²SCAN in the perfect crystal": "4 Si at 2.31 Å, 0.0 μB, and metastable, as freeing carriers to a band gains 0.24 eV"}}, "charge_levels": {"about": "Transitions between the charges that count, in eV above the perfect crystal's valence edge, so with no shallow, hydrogen-like ones. HSE06 has only the charges that r²SCAN makes stable in or near its gap, at the core or in the crystal. The core's are given only within the window in which the clean core stays neutral, as judged by the clean array's bands and by opening a bond to trap two carriers.", "r²SCAN": {"crystal's_gap": 0.77, "in_the_perfect_crystal": {"+1/0": 0.25, "0/−1": 0.66}, "window": [0.07, 0.59], "at_the_core": "none found", "binding_eV_with_the_Fermi_level_at_the_window's_ends": [0.91, 1.09]}, "HSE06": {"crystal's_gap": 1.15, "in_the_perfect_crystal": {"+2/+1": 0.07, "+1/0": 0.35, "0/−1": 0.88}, "window": [0.09, 0.97], "at_the_core": {"0/−1": 0.83, "−1/−2": 0.91}, "binding_eV_with_the_Fermi_level_at_the_window's_ends": [0.94, 1.31]}}, "by_place": {"about": "r²SCAN's binding at each unlike place that it relaxed, with the charge 0 there and in the perfect crystal.", "columns": ["x from the core's middle (Å)", "y", "the clean site's volume (% over the crystal's)", "nearest atoms", "binding (eV)"], "rows": [[-2.6, -0.3, 3.5, "4 Si at 2.32–2.41 Å", 1.09], [2.7, -0.3, 2.6, "4 Si at 2.32–2.41 Å", 1.02], [0.8, -0.4, 0.0, "4 Si at 2.32–2.39 Å", 0.98], [-0.6, 0.5, 2.2, "4 Si at 2.31–2.40 Å", 0.91], [0.1, 2.7, 6.6, "4 Si at 2.37–2.39 Å", 0.88], [-2.3, -3.5, -5.9, "4 Si at 2.31–2.33 Å", 0.25], [10.0, 10.1, 0.1, "4 Si at 2.34 Å", 0.09, "between the dislocations"]]}, "structures_in_r²SCAN": {"about": "Of the main states. Atoms are given in Å from the guest, with z along the line, and at the core y normal to {111}. The crystal's nearest neighbours are 2.36 Å apart. A Löwdin charge depends on its basis, and suits only a comparison of the two places.", "clean_core": {"period_ang": 7.7, "in_7.70_ang_of_line": {"rings_of_3_4_5_or_7_atoms": {"5": 4, "7": 8}, "atoms_without_their_four_usual_neighbours": {}}, "shortest_and_longest_bonds_ang": {"Si–Si": [2.31, 2.46]}, "least_and_greatest_bond_angle_deg": [94, 134]}, "at_the_core": {"ang_from_the_core's_middle": 2.6, "side": "level with its middle", "clean_site's_Voronoi_volume_percent_over_the_crystal's": 3.5, "clean_site's_neighbours": {"Si": 4}, "electron's_potential_energy_at_the_clean_site_over_the_far_atoms'_eV": -0.01, "nearest_atoms": "4 Si at 2.32–2.41 Å", "ang_off_its_site": 0.31, "host_atoms_that_moved_over_0.3_bonds": 0, "Lowdin_charge_e": 0.38, "moment_added_to_the_cell_muB": 0.0, "atoms": ["Pt 0.00 0.00 0.00", "Si -1.22 0.74 -1.83", "Si -0.56 -2.27 0.09", "Si -1.27 0.70 1.89", "Si 1.99 -0.20 -1.35", "Si 3.20 0.79 0.44", "Si -0.87 3.12 -1.76", "Si 0.43 -3.22 -1.81", "Si 0.47 -3.07 2.05", "Si -0.91 3.09 2.00", "Si -0.26 0.05 -3.84", "Si -3.51 0.04 -1.79", "Si -0.36 0.05 3.93", "Si 2.60 -2.43 -1.72", "Si 1.95 0.81 -3.48", "Si -3.55 0.05 2.04", "Si -2.76 -3.07 0.12", "Si 2.71 3.13 0.19", "Si 3.19 -0.15 2.65", "Si 2.70 -2.40 2.16"]}, "in_the_perfect_crystal": {"nearest_atoms": "4 Si at 2.33–2.34 Å", "ang_off_its_site": 0.15, "host_atoms_that_moved_over_0.3_bonds": 0, "Lowdin_charge_e": 0.39, "moment_added_to_the_cell_muB": 0.0, "relaxation_volume_from_the_cell's_pressure_ang3": -2.2, "atoms": ["Pt 0.00 0.00 0.00", "Si -0.20 2.31 -0.24", "Si -2.23 -0.66 -0.21", "Si 1.21 -0.95 1.76", "Si 1.05 -0.81 -1.93", "Si -0.01 -0.05 3.64", "Si 2.10 3.04 -0.15", "Si -1.18 3.12 1.76", "Si -2.20 -3.07 -0.14", "Si -3.36 0.00 1.76", "Si 3.36 -0.06 1.83", "Si 3.29 -0.04 -2.02", "Si -0.05 -0.02 -3.90", "Si 1.08 -3.17 -2.02", "Si 1.13 -3.26 1.84", "Si -3.42 0.01 -2.10", "Si -1.22 3.19 -2.13"]}}, "run_times": ["r²SCAN relaxation of the host alone in the dipole's cell, with a search for lower electronic states, in our DFT code (576 atoms): 339 s on 32 vCPUs (AMD EPYC).", "a search of a defect's sites and shapes, with the learned potential PET-MAD, 2 runs (576 atoms): 260 to 387 s each on 16 vCPUs (AMD EPYC).", "r²SCAN relaxation of the defect in the dipole's cell, with a search for lower electronic states, in our DFT code, 20 runs (576 atoms): 555 to 1,316 s each on 32 vCPUs (AMD EPYC, Intel Xeon).", "relaxations with a learned potential, and not DFT, 9 runs (576 atoms): 6 to 12 s each on one shared H100.", "HSE06 single point of the defect in the dipole's cell, with a search for lower electronic states, in our DFT code, 2 runs (576 atoms): 55 s each on one H100.", "HSE06 single point of the host alone in the dipole's cell, with a search for lower electronic states, in our DFT code (576 atoms): 44 s on one H200.", "HSE06 single point of the defect in the dipole's cell, with a search for lower electronic states, in our DFT code, 2 runs (576 atoms): 51 to 61 s each on one H200.", "r²SCAN relaxation of carriers that the clean core traps, in the dipole's cell, with a search for lower electronic states, in our DFT code, 2 runs (576 atoms): 328 to 339 s each on 32 vCPUs (AMD EPYC).", "dielectric-dependent r²SCAN hybrid single point of the defect in the dipole's cell, with a search for lower electronic states, in our DFT code (576 atoms): 62 s on one H200.", "dielectric-dependent r²SCAN hybrid single point of the host alone in the dipole's cell, with a search for lower electronic states, in our DFT code (576 atoms): 54 s on one H200.", "r²SCAN relaxation of the host alone in the perfect supercell, with a search for lower electronic states, in our DFT code (576 atoms): 321 s on 32 vCPUs (AMD EPYC).", "r²SCAN relaxation of the defect in the perfect supercell, with a search for lower electronic states, in our DFT code, 5 runs (576 atoms): 577 to 1,567 s each on 32 vCPUs (AMD EPYC).", "HSE06 single point of the defect in the perfect supercell, with a search for lower electronic states, in our DFT code, 5 runs (576 atoms): 54 to 64 s each on one H100.", "HSE06 single point of the host alone in the perfect supercell, with a search for lower electronic states, in our DFT code (576 atoms): 47 s on one H100.", "dielectric-dependent r²SCAN hybrid single point of the defect in the perfect supercell, with a search for lower electronic states, in our DFT code (576 atoms): 81 s on one H100.", "dielectric-dependent r²SCAN hybrid single point of the host alone in the perfect supercell, with a search for lower electronic states, in our DFT code (576 atoms): 56 s on one H200."]}